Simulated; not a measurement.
{"formula": "Ta2Nb3O12", "space_group": "Pbcn", "property": "magnetic ground state among collinear orders", "method": {"name": "r²SCAN", "program": "dft", "known_error": "On oxides and halides that come out as metals without a U in our tests, it told rightly whether a magnet has a net moment or is an antiferromagnet in 25 of 44, and gave moments to 32 of 38 that have no magnetic order. Its competing phases and elements may have used any of our builds. Put on one zero, their energies agreed within 0.13 meV per atom in nine of ten, but about one magnetic run in fifty ended in another state."}, "notes": ["The moments are spins alone, and a site's is that within a sphere whose radius is about 0.4 of its atom's shortest bond.", "A label such as Nb1 counts that element's sites, in the structure's order.", "The values with spin–orbit coupling rest on a further run, with no atom moved and the spins started along c. All the others leave it out.", "The polarisation is averaged over about 0.1 eV.", "Without a U, r²SCAN can turn an insulating oxide or halide with moments into a metal.", "r²SCAN can give a metal moments that are too large, or that the real one lacks, and can choose the wrong order."], "caution": "Some of these results are doubtful; see the notes after them.", "structure": {"cell": {"a": 13.411, "b": 9.568, "c": 9.656}, "sites": [["Ta", "8d", 0.1184, 0.2492, 0.0316], ["Nb", "4c", 0, 0.9738, 0.25], ["Nb", "8d", 0.1431, 0.3906, 0.3866], ["O", "8d", 0.0233, 0.313, 0.4374], ["O", "8d", 0.0694, 0.138, 0.8735], ["O", "8d", 0.0887, 0.0872, 0.1558], ["O", "8d", 0.1377, 0.4183, 0.9181], ["O", "8d", 0.1603, 0.3546, 0.1996], ["O", "8d", 0.2459, 0.3136, 0.492]], "relaxed_in": "r²SCAN", "starting_structure": "a calculated one from the Materials Project"}, "values": {"magnetic_order": "ferromagnetic", "kind_of_order_is_decided_in_this_method": false, "net_moment_μB_per_formula_unit": 0.76, "magnetisation_T": 0.029, "site_moments_μB": {"Ta": 0.08, "Nb1": 0.05, "Nb2": 0.07}, "spin_polarisation_at_fermi_level_percent": 47, "with_spin_orbit": {"net_spin_moment_μB_per_formula_unit": 0.65}, "without_it_on_the_same_k_points": {"net_spin_moment_μB_per_formula_unit": 0.7}, "list_of_orders": [{"order": "parallel spins", "energy_meV_per_magnetic_atom": 0}, {"order": "no moments", "energy_meV_per_magnetic_atom": 2.5}]}, "ground_state": {"method": "r²SCAN", "program": "dft", "energy_above_hull_meV_per_atom": 98}, "notes_on_the_results": {"notes": ["By their coarse meshes of k-points, the list's energies can be several meV off.", "The crystal's relaxation began in space group P2_1/c with 68 atoms in the primitive cell, and ended within 0.03 Å of the higher symmetry of space group Pbcn.", "The magnetic order is undecided, since the lowest states are too close to rank with confidence. One of them has no moments, and the values are for another. The pairs that O bridges at over 140° are Nb–O–Ta at 3.70 to 3.84 Å (149 to 170°).", "This is the lowest state found from 12 collinear starts. The list's distances and energies, per Ta or Nb atom, are from rougher runs with fewer k-points, on the structure relaxed from parallel spins. With the two compared states relaxed and with the full k-points, the best other state lies 1.5 meV per Ta or Nb atom higher.", "The ground state's Fermi level lies about 0.4 eV above a gap of about 3.7 eV, with 4 electrons between them for every 68 atoms. It isn't a half-metal: the minority spin has a gap of 3.96 eV, but the Fermi level lies 0.16 eV above it."]}}